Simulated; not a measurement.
{"title": "Selective deposition: binding and first reactions of RuO₄ [ruthenium tetroxide] on amorphous SiO₂ with 4.1 Si–CH₃ per nm²", "notation": "A star marks what is bound to the surface. ·H marks a molecule or ligand that has taken up a hydrogen.", "series": [{"series": "Selective deposition: RuO₄ [ruthenium tetroxide] on each surface", "what_changes": "the surface"}, {"series": "Selective deposition: each precursor on amorphous SiO₂ with 4.1 Si–CH₃ per nm²", "what_changes": "the precursor"}], "method": {"slab": "The slab was cut from a glass that the learned potential PET-MAD-S 1.6 quenched from the melt, and that r²SCAN+rVV10 relaxed to zero stress. Its lower part is held, and the cut bonds there are capped with H or OH. That potential chose which silanols to condense, and annealed the top, and r²SCAN+rVV10 then chose among several forms. CH₃ took the place of every silanol's OH, and one Si bears two. For this record DFT relaxed all but the 34 held atoms of the slab's 113 (Si₂₉C₆H₂₄O₅₄), in a periodic cell of 12.05 by 12.04 Å at 91° (1.45 nm²) that is 27.5 Å high.", "dft": "Plane-wave PAW DFT, with a cutoff of 540 eV (around which the plane waves fade out), the Γ point alone, Gaussian smearing of 0.01 eV and a dipole correction. Each gas is one molecule in a box, at the same cutoff. Structures were converged on r²SCAN+rVV10's own forces, to 0.03 eV/Å unless a doubt says otherwise, by our optimiser, in which a learned potential only chooses the next point. Each energy is then a single point with a search for lower electronic states, magnetic ones included. The values in HSE06-D3(BJ), optB88-vdW, rev-vdW-DF2 and ωB97M-V are such single points on r²SCAN+rVV10's structures, and not those methods' own minima or saddles. ωB97M-V was run only where r²SCAN+rVV10 gives the slab a gap of over 1.2 eV in all the states concerned.", "search_for_poses": "Poses of the whole molecule were proposed by the learned potential PET-MAD-S 1.6.0 and another learned potential, from 208 starts and by brief heating. DFT relaxed 7 of the lowest. The bound state is the lowest that stayed whole, of those and of the reactions' own starts, and a lower one may exist.", "search_for_reactions": "The sorts of reaction were chosen by rule, from the molecule's groups and the face's sites. Each was searched with the potential PET-MAD (PET-MAD-S 1.6, learned from r²SCAN without spin), with D3(BJ) added, from many docked starts at a few sites of each kind and from the lowest poses, by climbing from half-made bonds and by driving them. A second search with a learned potential proposed further paths. DFT followed the likeliest paths of the likeliest sorts, going by their tops and by how firmly their products are held. A product is its own path's, and a lower one may lie at another site. A saddle has a negative curvature in DFT, and was followed down on both sides. No barrier was searched for between the gas, the bound state and a path's own start. A lower path, or another reaction altogether, may exist.", "warnings": "The optimiser's points go through the program's interface for dynamics, which can warn of a trajectory's energy whenever the search jumps to an unrelated structure. A real change of electronic state at a given structure shows against its single point, and is then listed as a doubt.", "states": "All of these are r²SCAN+rVV10's, unless a key names another method. An atom's number is its place in the cell, and a bonded neighbour is any atom within about 1.3 times the sum of the covalent radii, which at a saddle can be a mere contact. Energies count from the surface before the step, with any arriving gas far away. An imaginary wavenumber is from DFT's curvature along a direction that the optimiser's model gave, so its size is a lower limit. Atoms' moments are Hirshfeld's. A slab's gap and edges are those of the whole thin slab at its k-points, surface states and underside included, so they aren't the material's own. Where a molecule has no bound empty level, its LUMO is a state of its box. The dipole is the whole cell's, and is positive where its positive end is on top. Lists of vibrations hold the other atoms still, and so can give a smaller imaginary one. Positions are those of the molecule and the atoms that hold it, with the vacuum along +z."}, "known_errors": ["This method's transition states missed our check against measurements: r²SCAN+rVV10 put 18 of 19, mostly of small molecules on silicon and metals, lower against the gas than experiments do, and was off by 0.38 eV on average (76% of their mean size, or 3.7 decades in a rate at 250 °C), and rev-vdW-DF2 by 0.30 eV (59%). A second check judged r²SCAN+rVV10's mean errors by pass marks that we fixed beforehand. Its measurements are mostly of small molecules, and its desorptions mostly of weakly bound ones, near 200 K. The 55 free-energy barriers to desorption from metals were 22% off, mostly too high, which passes, but is no better than guessing one value for all (rev-vdW-DF2 was 30% off, mostly too low, and misses). Without Au and Ag r²SCAN+rVV10's error is 32%, which would miss. The 31 on bare oxides and graphite were 18% off, which passes (rev-vdW-DF2 was 29% off, and misses). The 20 prefactors of desorption were 1.5 decades off, mostly too high, which only just passes, but is no better than guessing one value for all. The 16 free-energy barriers to a first reaction on metals were 26% off, mostly too low, which misses (rev-vdW-DF2 was 26% off, mostly too low, and misses). The 14 free-energy barriers to a layer's decomposition on metals were 51% off, mostly too high, which misses, and is no better than guessing one value for all (rev-vdW-DF2 was 50% off, and misses). The worst was four times too high, in a perfect layer that left its fragments no free site, and 3 more layers gave no value. The 10 chances that a precursor reacts at a collision were 4.2 decades off, too high in 8, which misses, and is no better than guessing one value for all (rev-vdW-DF2 was 4.0 decades off, too high in 8, and misses). About half of those references are our estimates from the dose that saturates a face, whereas the calculation is for its best site. The 12 chances that H₂ or CH₄ reacts at a collision with a metal were 1.6 decades off, too high in 12, which passes (rev-vdW-DF2 was 1.0 decades off, too high in 10, and passes). The 43 full layers' densities were 27% off, which misses. On metals the outcome was right for 42 of 43 molecules that react on heating, and 18 of 27 that leave whole, which misses. Another 5 of its slowest cases hadn't ended. No rate was checked for a precursor of Mo, Ru or Hf, on a native oxide, or for any precursor on a layer.", "In r²SCAN+rVV10, 39 bound states moved by 0.02 eV on average (1% of the binding), and by 0.2 eV at most. The tops of 34 fastest reactions moved by 0.11 eV (11% of the barrier): four were lower by 0.1 to 0.5 eV, and three were higher, the worst by 0.8 and 1.2 eV. Once a slower reaction's top fell by 0.5 eV, which made it the fastest. Both searches share their potentials and their rules for sites, so they can miss the same path.", "Outside the rates, energies are electronic ones, extrapolated to no smearing, with no zero-point, thermal or entropy terms and no spin–orbit coupling. They hold for this slab and coverage, and the slab's size wasn't varied for this case.", "The face is one ideal slab, without steps, defects or impurities other than any that its description names, and it carries one such molecule in each cell.", "These are calculated steps on ideal slabs, and no forecast of whether or where a film grows, even where the methods agree. A rule that we built on such steps called 22 of 50 published cases of selective deposition rightly (44%), where always saying “no selectivity” gets 25.", "The methylated SiO₂ slab may not be in its lowest form. "], "doubts": ["This is one patch of 1.5 nm² of one glass, whose sites differ from each other and from other patches'. It has strained small rings, and hollows about 5 Å deep. Its CH₃ are crowded, so taking one off can also release strain.", "Some of these results are doubtful; see the notes after them."], "binding": {"value": {"quantity": "adsorption energy, which is negative where it binds. With its sign turned it's the barrier to desorption, if none lies in the way of adsorption", "eV": {"r²SCAN+rVV10": -0.55, "HSE06-D3(BJ)": -0.65, "optB88-vdW": -0.65, "rev-vdW-DF2": -0.43, "ωB97M-V": -0.54}, "agreement": "The slab's 5 methods with dispersion agree on the sign, and span 0.22 eV, or 40% of r²SCAN+rVV10's value."}, "relaxed_poses_above_the_lowest_in_r²SCAN+rVV10_eV": "0.00 (it reacted), 0.19 (it reacted), 0.21 (it reacted), 1.87, 1.87, 1.87, 1.88. These are the relaxations' own energies, before any search for a lower magnetic state.", "held_by": "no bond or hydrogen bond, going by distances", "shortest_distances_Å": {"its Ru to the face's O": 3.34}, "states": {"the surface alone": {"bonded_neighbours_Å": {"O53": "Si41 1.64, Si52 1.64", "O56": "Si62 1.64, Si41 1.65"}, "bader_charges_e": {"O53": -1.68, "O56": -1.68}, "gap_eV": {"r²SCAN+rVV10": 6.15, "HSE06-D3(BJ)": 6.98}, "band_edges_from_the_vacuum_eV": {"r²SCAN+rVV10": {"highest_filled": -7.25, "lowest_empty": -1.11}, "HSE06-D3(BJ)": {"highest_filled": -7.93, "lowest_empty": -0.94}}, "dipole_e_Å": 0.12}, "the free molecule": {"bonded_neighbours_Å": {"Ru114": "O118 1.68, O115 1.68, O117 1.68, O116 1.68", "O116": "Ru114 1.68"}, "bader_charges_e": {"Ru114": 2.42, "O116": -0.61}, "homo_lumo_gap_eV": {"r²SCAN+rVV10": 3.5, "HSE06-D3(BJ)": 4.49}}, "the bound molecule": {"bonded_neighbours_Å": {"O53": "Si41 1.63, Si52 1.63", "O56": "Si62 1.65, Si41 1.65", "Ru114": "O116 1.68, O117 1.68, O115 1.69, O118 1.69", "O116": "Ru114 1.68"}, "bader_charges_e": {"O53": -1.67, "O56": -1.68, "Ru114": 2.42, "O116": -0.59, "sum over the atoms from the gas": -0.04}, "gap_eV": {"r²SCAN+rVV10": 1.89, "HSE06-D3(BJ)": 2.77}, "dipole_e_Å": 0.06}}, "vibrations": {"method": "r²SCAN+rVV10, harmonic, with imaginary wavenumbers written as negative", "moving_atoms": "O4Ru", "zero_point_energy_less_the_reactants_eV": 0.02, "wavenumbers_per_cm": [986, 979, 975, 960, 365, 357, 353, 338, 335, 107, 64, 51, 49, 35, 21]}, "positions_Å": "Si41 1.27 3.35 11.68; Si52 2.02 0.32 12.12; O53 1.96 1.96 12.17; O56 1.67 4.59 12.69; Si62 1.18 6.16 12.81; Ru114 3.22 3.07 15.23; O115 3.25 4.72 15.58; O116 4.13 2.77 13.85; O117 3.88 2.22 16.52; O118 1.63 2.57 14.99"}, "reactions": [{"sort": "addition of the face's C–H to two of its oxo ligands", "equation": "C–H* + RuO₄ → C–(RuO₄·H)*", "reacting_bonds": {"where_the_path's_search_began": "at a CH₃ bonded to one Si, with that group's own hydrogen", "bonds_to_form": ["H108–O117", "O115–C106"], "bonds_to_break": ["C106–H108"]}, "outcome": "One saddle was found on the path. The product has a lower form, which a learned potential found and DFT relaxed, and the way to it wasn't calculated. The reaction energy is that form's.", "values": [{"quantity": "barrier, from the bound molecule to the highest saddle", "eV": {"r²SCAN+rVV10": 1.38, "HSE06-D3(BJ)": 1.31, "optB88-vdW": 1.41, "rev-vdW-DF2": 1.32, "ωB97M-V": 1.36}, "agreement": "The slab's 5 methods with dispersion span 0.10 eV, or 7% of r²SCAN+rVV10's value."}, {"quantity": "energy of the highest saddle, from the reactants apart", "eV": {"r²SCAN+rVV10": 0.83, "HSE06-D3(BJ)": 0.66, "optB88-vdW": 0.75, "rev-vdW-DF2": 0.89, "ωB97M-V": 0.82}, "agreement": "The slab's 5 methods with dispersion agree on the sign, and span 0.23 eV, or 28% of r²SCAN+rVV10's value."}, {"quantity": "reaction energy with all the products on the surface, from the reactants apart", "eV": {"r²SCAN+rVV10": -1.09, "HSE06-D3(BJ)": -1.9, "optB88-vdW": -0.96, "rev-vdW-DF2": -0.81, "ωB97M-V": -2.3}, "agreement": "The slab's 5 methods with dispersion agree on the sign, and span 1.49 eV, or 137% of r²SCAN+rVV10's value."}], "states": [{"state": "the path's start", "is": "a minimum", "energy_eV": -0.44, "lengths_Å": {"H108–O117": 2.35, "O115–C106": 3.46, "C106–H108": 1.09}, "bonded_neighbours_Å": {"C106": "H109 1.09, H107 1.09, H108 1.09, Si71 1.84", "H108": "C106 1.09", "O115": "Ru114 1.69", "O117": "Ru114 1.68"}, "bader_charges_e": {"C106": -0.78, "H108": 0.03, "O115": -0.63, "O117": -0.61, "sum over the atoms from the gas": -0.03}, "gap_eV": {"r²SCAN+rVV10": 1.82, "HSE06-D3(BJ)": 2.68}, "dipole_e_Å": 0.07}, {"state": "the saddle", "is": "a saddle", "energy_eV": 0.83, "lengths_Å": {"H108–O117": 1.13, "O115–C106": 2.19, "C106–H108": 1.45}, "angles_deg": {"C106–H108–O117": 171, "H108–C106–O115": 64}, "imaginary_wavenumber_per_cm": 492, "bonded_neighbours_Å": {"C106": "H109 1.08, H107 1.09, Si71 1.87", "H108": "O117 1.13", "O115": "Ru114 1.74", "O117": "H108 1.13, Ru114 1.79"}, "bader_charges_e": {"C106": -0.8, "H108": 0.44, "O115": -0.64, "O117": -0.83, "sum over the atoms from the gas": -0.55}, "gap_eV": {"r²SCAN+rVV10": 2.01, "HSE06-D3(BJ)": 3.02}, "dipole_e_Å": 0.01}, {"state": "the path's end", "is": "a minimum", "energy_eV": -0.73, "lengths_Å": {"H108–O117": 0.97, "O115–C106": 1.43, "C106–H108": 2.63}, "bonded_neighbours_Å": {"C106": "H107 1.10, H109 1.10, O115 1.43, Si71 1.89", "H108": "O117 0.97", "O115": "C106 1.43, Ru114 1.89", "O117": "H108 0.97, Ru114 1.87"}, "bader_charges_e": {"C106": -0.18, "H108": 0.56, "O115": -0.95, "O117": -0.95, "sum over the atoms from the gas": -1.17}, "gap_eV": {"r²SCAN+rVV10": 1.37, "HSE06-D3(BJ)": 2.81}, "dipole_e_Å": -0.1}, {"state": "the settled product", "bonded_neighbours_Å": {"C106": "H107 1.10, H109 1.10, O115 1.43, Si71 1.87", "H108": "O117 0.97", "O115": "C106 1.43, Ru114 1.87", "O117": "H108 0.97, Ru114 1.87"}, "bader_charges_e": {"C106": -0.19, "H108": 0.58, "O115": -0.95, "O117": -0.94}, "gap_eV": {"r²SCAN+rVV10": 1.71, "HSE06-D3(BJ)": 3.16}, "dipole_e_Å": -0.11}], "vibrations_at_its_top": {"method": "r²SCAN+rVV10, harmonic, with imaginary wavenumbers written as negative", "moving_atoms": "CH3O4Ru", "zero_point_energy_less_the_reactants_eV": -0.08, "wavenumbers_per_cm": [3190, 3110, 1539, 1395, 1134, 1052, 988, 976, 967, 857, 846, 740, 620, 554, 514, 341, 324, 304, 292, 246, 163, 106, 74, 39, 33, 21, -488]}, "positions_Å": {"the saddle": "Si71 10.25 0.66 14.49; C106 11.10 0.94 16.13; H107 11.20 0.09 16.80; H108 12.35 0.90 15.39; H109 10.66 1.78 16.65; Ru114 14.27 1.89 16.16; O115 12.77 2.03 17.04; O116 15.40 1.01 17.03; O117 13.40 0.88 14.97; O118 14.70 3.38 15.51", "the settled product": "Si71 10.24 0.63 14.47; C106 11.10 0.81 16.12; H107 10.55 0.23 16.88; H108 14.37 -0.66 16.34; H109 11.03 1.86 16.44; Ru114 13.76 1.62 16.53; O115 12.45 0.36 16.12; O116 13.54 2.16 18.11; O117 14.90 0.14 16.53; O118 14.01 2.60 15.19"}}, {"sort": "addition of its Ru=O across a bond of the face's Si", "equation": "RuO₄ → RuO₄*, with its Ru=O added across a bond of the face's Si, which opens", "reacting_bonds": {"where_the_path's_search_began": "with the molecule's Ru brought to an O atom bonded to two Si, and its O to a Si atom bonded to one C and three O, across the bond between those", "bonds_to_form": ["Ru114–O78", "O116–Si71"], "bonds_to_break": ["O78–Si71"]}, "outcome": "One saddle was found on the path.", "values": [{"quantity": "barrier, from the bound molecule to the highest saddle", "eV": {"r²SCAN+rVV10": 1.86, "HSE06-D3(BJ)": 2.15, "optB88-vdW": 1.89, "rev-vdW-DF2": 1.8}, "agreement": "The slab's 4 methods with dispersion span 0.35 eV, or 19% of r²SCAN+rVV10's value."}, {"quantity": "energy of the highest saddle, from the reactants apart", "eV": {"r²SCAN+rVV10": 1.31, "HSE06-D3(BJ)": 1.5, "optB88-vdW": 1.24, "rev-vdW-DF2": 1.37}, "agreement": "The slab's 4 methods with dispersion agree on the sign, and span 0.26 eV, or 20% of r²SCAN+rVV10's value."}, {"quantity": "reaction energy with all the products on the surface, from the reactants apart", "eV": {"r²SCAN+rVV10": 0.41, "HSE06-D3(BJ)": 0.54, "optB88-vdW": 0.35, "rev-vdW-DF2": 0.52}, "agreement": "The slab's 4 methods with dispersion agree on the sign, and span 0.19 eV, or 46% of r²SCAN+rVV10's value."}], "notes": ["In HSE06-D3(BJ) the atoms' moments differ much from r²SCAN+rVV10's in the path's end."], "states": [{"state": "the saddle", "is": "a saddle", "energy_eV": 1.31, "lengths_Å": {"Ru114–O78": 2.15, "O116–Si71": 1.76, "O78–Si71": 2.25}, "angles_deg": {"Si71–O78–Ru114": 91, "O78–Si71–O116": 70}, "imaginary_wavenumber_per_cm": 157, "bonded_neighbours_Å": {"Si71": "O65 1.63, O66 1.66, O116 1.76, O78 2.25, C106 1.86", "O78": "Si74 1.67, Si71 2.25, Ru114 2.15", "Ru114": "O118 1.68, O117 1.68, O115 1.69, O116 1.82, O78 2.15", "O116": "Si71 1.76, Ru114 1.82"}, "bader_charges_e": {"Si71": 3.23, "O78": -1.43, "Ru114": 2.45, "O116": -1.06, "sum over the atoms from the gas": -0.32}, "gap_eV": {"r²SCAN+rVV10": 1.06, "HSE06-D3(BJ)": 1.84}, "dipole_e_Å": 0.03}, {"state": "the path's end", "is": "a minimum", "energy_eV": 0.41, "lengths_Å": {"Ru114–O78": 1.94, "O116–Si71": 1.63, "O78–Si71": 3.29}, "bonded_neighbours_Å": {"Si71": "O65 1.62, O116 1.63, O66 1.65, C106 1.85", "O78": "Si74 1.66, Ru114 1.94", "Ru114": "O118 1.68, O115 1.69, O117 1.70, O116 1.91, O78 1.94", "O116": "Si71 1.63, Ru114 1.91"}, "bader_charges_e": {"Si71": 3.24, "O78": -1.28, "Ru114": 2.48, "O116": -1.27, "sum over the atoms from the gas": -0.5}, "gap_eV": {"r²SCAN+rVV10": 1.34, "HSE06-D3(BJ)": 2.32}, "dipole_e_Å": -0.13}]}, {"sort": "scission of its Ru–O bond", "equation": "RuO₄ → RuO₄, which only trades O with the face, and is left with no bond to it", "reacting_bonds": {"where_the_path's_search_began": "with the molecule's Ru brought to an O atom bonded to two Si, and its O to a Si atom bonded to four O, across the bond between those", "bonds_to_form": ["Ru114–O80", "O116–Si75"], "bonds_to_break": ["Ru114–O116", "O80–Si75"]}, "outcome": "One saddle was found on the path.", "doubts": ["Some of these results are doubtful; see the notes after them."], "values": [{"quantity": "barrier, from the bound molecule to the highest saddle", "eV": {"r²SCAN+rVV10": 2.47, "HSE06-D3(BJ)": 2.7, "optB88-vdW": 2.51, "rev-vdW-DF2": 2.42, "ωB97M-V": 2.65}, "agreement": "The slab's 5 methods with dispersion span 0.28 eV, or 11% of r²SCAN+rVV10's value."}, {"quantity": "energy of the highest saddle, from the reactants apart", "eV": {"r²SCAN+rVV10": 1.92, "HSE06-D3(BJ)": 2.06, "optB88-vdW": 1.85, "rev-vdW-DF2": 1.99, "ωB97M-V": 2.11}, "agreement": "The slab's 5 methods with dispersion agree on the sign, and span 0.26 eV, or 14% of r²SCAN+rVV10's value."}, {"quantity": "reaction energy with all the products on the surface, from the reactants apart", "eV": {"r²SCAN+rVV10": -0.35, "HSE06-D3(BJ)": -0.37, "optB88-vdW": -0.36, "rev-vdW-DF2": -0.25, "ωB97M-V": -0.33}, "agreement": "The slab's 5 methods with dispersion agree on the sign, and span 0.12 eV, or 34% of r²SCAN+rVV10's value."}], "notes": ["HSE06-D3(BJ)'s values are less sure, since the program warned of the saddle (dispersion reference change).", "In ωB97M-V the atoms' moments differ much from r²SCAN+rVV10's in the saddle."], "states": [{"state": "the saddle", "is": "a saddle", "energy_eV": 1.92, "lengths_Å": {"Ru114–O80": 1.93, "O116–Si75": 1.64, "Ru114–O116": 1.92, "O80–Si75": 2.72}, "angles_deg": {"O116–Ru114–O80": 75, "Si75–O80–Ru114": 85, "Ru114–O116–Si75": 128, "O80–Si75–O116": 59}, "imaginary_wavenumber_per_cm": 43, "bonded_neighbours_Å": {"Si75": "O73 1.59, O64 1.63, O89 1.64, O116 1.64", "O80": "Si79 1.66, Ru114 1.93", "Ru114": "O115 1.68, O118 1.68, O117 1.69, O116 1.92, O80 1.93", "O116": "Si75 1.64, Ru114 1.92"}, "bader_charges_e": {"Si75": 3.34, "O80": -1.25, "Ru114": 2.47, "O116": -1.25, "sum over the atoms from the gas": -0.47}, "gap_eV": {"r²SCAN+rVV10": 1.38, "HSE06-D3(BJ)": 2.33}, "dipole_e_Å": -0.04}, {"state": "the path's end", "is": "a minimum", "energy_eV": -0.35, "lengths_Å": {"Ru114–O80": 1.68, "O116–Si75": 1.62, "Ru114–O116": 3.01, "O80–Si75": 4.4}, "bonded_neighbours_Å": {"Si75": "O73 1.60, O64 1.62, O116 1.62, O89 1.65", "O80": "Ru114 1.68", "Ru114": "O118 1.68, O117 1.68, O115 1.68, O80 1.68", "O116": "Si75 1.62, Si79 1.65"}, "bader_charges_e": {"Si75": 3.35, "O80": -0.62, "Ru114": 2.43, "O116": -1.68, "sum over the atoms from the gas": -1.08}, "gap_eV": {"r²SCAN+rVV10": 1.89, "HSE06-D3(BJ)": 2.75}, "dipole_e_Å": 0.0, "other_bonds_since_the_reactants": "Si79–O116 formed, and Si79–O80 parted"}], "notes_on_the_results": {"doubts": ["Its product is a neutral RuO₄ with no bond to the face, which could desorb. That wasn't calculated, so its rate isn't that of anything's staying, and leaves out any escape before that product falls back.", "By the path's end, Si79–O80 parted too. The energies include that.", "Another proposed path, which might be lower, came to nothing in DFT. The path has a hump, beyond which no minimum was found.", "At the saddle none of the step's own bonds is clearly forming or breaking: each is either well beyond a bond's length or little changed by the unstable mode, in which O117 moves most. So it's either a very loose saddle or that of another motion on the way, such as a group's turning. Values that rest on it are this path's, and a better path may lie lower."]}}], "other_sorts_that_were_searched": [{"sort": "a reaction in which the face's Si–C bond parts", "equation": "RuO₄ → RuO₄(CH₃)*, with what it took from the face in brackets", "outcome": "A proposed pose had this reaction, but DFT found no way to it from the gas."}], "rates": {"about": "Rates are by transition-state theory, from each named method's energies on r²SCAN+rVV10's structures, with a value for each temperature. The spread is the range of the methods' logarithms. rev-vdW-DF2 and optB88-vdW are close kin, so their agreement shows little. Gases are ideal, with their translation, rigid rotation, symmetry number and spin. Calculated vibrations are r²SCAN+rVV10's harmonic ones, of the whole molecule and of the surface's light atoms that it engages. A small imaginary one counts as real, and any under 50 cm⁻¹ is raised to that. Estimated vibrations come from a rule of ours, which turns a gas's rigid motions into soft vibrations and is fitted to calculated ones, so their prefactors are only typical ones. On 919 calculated states, most of them outside that fit, it misses the free energy's thermal part by 12% on average (about 13-fold in a rate at 280 °C), and by far more with bulky ligands, so it's shifted to match a like calculated state where there is one. Every site is taken to cover 0.2 nm², to match the calculated one, to ignore its neighbours and to trap each molecule that strikes it while it's empty. Desorption follows from that by detailed balance. “At once” marks a constant over kT/h, about 10¹³ s⁻¹, where this theory fails and no spread is given. A reaction's rate is how fast an unreacted site is converted for good, if that were its only reaction. A product can fall back until its by-product leaves, or until a further step uses it up, which is assumed to take a second. Only the time that a site spends unreacted is counted, so a rate can exceed that step's. The rate includes the wait for a molecule, so it can't exceed the collisions, and methods that all reach that limit may still differ on the barrier. Tunnelling, other conformers and a weakly bound molecule's free gliding are left out, so the spread isn't the whole error. These are single steps on an ideal face, and not rates of growth.", "celsius": [150, 250, 350, 450], "gas_pressure_Pa": 10, "log10_collisions_with_a_site_per_second": [4.3, 4.3, 4.2, 4.2], "the_whole_molecule": {"vibrations": "calculated", "entropy_of_adsorption_J_per_mol_K_at_250_C_and_1_bar": -138, "desorption": {"log10_prefactor_per_second_at_250_C": 15.2, "arrhenius_activation_energy_eV_at_250_C": {"r²SCAN+rVV10": 0.44, "rev-vdW-DF2": 0.32, "optB88-vdW": 0.54, "HSE06-D3(BJ)": 0.54, "ωB97M-V": 0.43}, "log10_rate_constant_per_second": {"r²SCAN+rVV10": [10.0, 11.0, 11.7, 12.1], "rev-vdW-DF2": [11.5, 12.2, 12.7, 13.0], "optB88-vdW": [8.8, 10.0, 10.9, 11.4], "HSE06-D3(BJ)": [8.8, 10.1, 10.9, 11.5], "ωB97M-V": [10.1, 11.1, 11.7, 12.2], "spread": [2.7, 2.2, 1.8, 1.6]}}, "log10_share_of_sites_taken_if_it_did_not_react": {"r²SCAN+rVV10": [-5.7, -6.8, -7.5, -8.0], "rev-vdW-DF2": [-7.2, -7.9, -8.5, -8.8], "optB88-vdW": [-4.5, -5.8, -6.7, -7.3], "HSE06-D3(BJ)": [-4.5, -5.8, -6.7, -7.3], "ωB97M-V": [-5.8, -6.8, -7.5, -8.0], "spread": [2.7, 2.1, 1.8, 1.5]}}, "reactions": [{"equation": "C–H* + RuO₄ → C–(RuO₄·H)*", "note": "By r²SCAN+rVV10 at 450 °C its product mostly falls back, so its rate rests on the assumed further step, and would be higher if that is quicker.", "vibrations": "calculated", "over_its_transition_state_from_the_bound_molecule": {"log10_prefactor_per_second_at_250_C": 11.6, "arrhenius_activation_energy_eV_at_250_C": {"r²SCAN+rVV10": 1.27, "rev-vdW-DF2": 1.21, "optB88-vdW": 1.3, "HSE06-D3(BJ)": 1.2, "ωB97M-V": 1.25}, "log10_rate_constant_per_second": {"r²SCAN+rVV10": [-3.6, -0.7, 1.3, 2.7], "rev-vdW-DF2": [-2.9, -0.1, 1.8, 3.1], "optB88-vdW": [-3.9, -0.9, 1.1, 2.5], "HSE06-D3(BJ)": [-2.7, 0.0, 1.9, 3.2], "ωB97M-V": [-3.4, -0.5, 1.4, 2.8], "spread": [1.2, 0.9, 0.8, 0.7]}}, "log10_reverse_rate_constant_per_second": {"r²SCAN+rVV10": [-8.5, -4.4, -1.7, 0.4], "rev-vdW-DF2": [-5.8, -2.3, 0.1, 1.9], "optB88-vdW": [-6.0, -2.4, 0.0, 1.8], "HSE06-D3(BJ)": [-16.1, -10.6, -6.8, -4.1], "ωB97M-V": [-22.7, -15.9, -11.3, -8.0], "spread": [16.9, 13.6, 11.4, 9.9]}, "log10_rate_of_first_reaching_its_product_per_site_per_second": {"r²SCAN+rVV10": [-9.3, -7.5, -6.2, -5.2], "rev-vdW-DF2": [-10.0, -8.1, -6.7, -5.7], "optB88-vdW": [-8.4, -6.7, -5.6, -4.7], "HSE06-D3(BJ)": [-7.3, -5.8, -4.8, -4.1], "ωB97M-V": [-9.1, -7.3, -6.1, -5.2], "spread": [2.7, 2.3, 1.9, 1.6]}, "log10_rate_per_site_per_second_if_it_were_the_only_reaction": {"r²SCAN+rVV10": [-9.3, -7.5, -6.2, -5.8], "rev-vdW-DF2": [-10.0, -8.1, -7.1, -7.6], "optB88-vdW": [-8.4, -6.7, -5.9, -6.5], "HSE06-D3(BJ)": [-7.3, -5.8, -4.8, -4.1], "ωB97M-V": [-9.1, -7.3, -6.1, -5.2], "spread": [2.7, 2.3, 2.3, 3.5]}}, {"equation": "RuO₄ → RuO₄*, with its Ru=O added across a bond of the face's Si, which opens", "note": "By r²SCAN+rVV10 at 150 °C its product mostly falls back, so its rate rests on the assumed further step, and would be higher if that is quicker.", "vibrations": "calculated and estimated", "over_its_transition_state_from_the_bound_molecule": {"log10_prefactor_per_second_at_250_C": 11.6, "log10_rate_constant_per_second": {"r²SCAN+rVV10": [-9.9, -5.8, -3.0, -1.0], "rev-vdW-DF2": [-9.2, -5.2, -2.5, -0.6], "optB88-vdW": [-10.3, -6.1, -3.3, -1.2], "HSE06-D3(BJ)": [-13.4, -8.6, -5.4, -3.0], "spread": [4.2, 3.4, 2.9, 2.4]}}, "log10_rate_per_site_per_second_if_it_were_the_only_reaction": {"r²SCAN+rVV10": [-18.7, -17.5, -16.7, -16.1], "rev-vdW-DF2": [-20.1, -18.6, -17.6, -16.9], "optB88-vdW": [-18.0, -17.0, -16.2, -15.7], "HSE06-D3(BJ)": [-20.2, -18.8, -17.7, -17.0], "spread": [2.2, 1.8, 1.5, 1.3]}}, {"equation": "RuO₄ → RuO₄, which only trades O with the face, and is left with no bond to it", "vibrations": "calculated and estimated", "over_its_transition_state_from_the_bound_molecule": {"log10_prefactor_per_second_at_250_C": 11.6, "log10_rate_constant_per_second": {"r²SCAN+rVV10": [-17.2, -11.7, -7.9, -5.2], "rev-vdW-DF2": [-16.6, -11.2, -7.6, -4.9], "optB88-vdW": [-17.6, -12.0, -8.3, -5.5], "HSE06-D3(BJ)": [-20.0, -14.0, -9.9, -6.9], "ωB97M-V": [-19.4, -13.5, -9.4, -6.5], "spread": [3.4, 2.8, 2.3, 2.0]}}, "log10_rate_per_site_per_second_if_it_were_the_only_reaction": {"r²SCAN+rVV10": [-22.9, -18.4, -15.4, -13.2], "rev-vdW-DF2": [-23.7, -19.2, -16.0, -13.7], "optB88-vdW": [-22.1, -17.8, -14.9, -12.8], "HSE06-D3(BJ)": [-24.5, -19.8, -16.5, -14.2], "ωB97M-V": [-25.1, -20.3, -17.0, -14.5], "spread": [3.0, 2.5, 2.1, 1.7]}}]}, "notes_on_the_results": {"doubts": ["The search for poses also met a reacted state (RuO₄ → RuO₄(CH₃)*, with what it took from the face in brackets) at about -2.4 eV in r²SCAN+rVV10, below the bound molecule and every product on the surface that is given. No path to it is given, so the molecule may be held more firmly than these values and rates suggest."]}, "run_times": ["placing of the adsorbate's starts, by geometry alone: 2 s on 4 vCPUs (AMD EPYC).", "relaxations with a learned potential, and not DFT, 2 runs (118 atoms): 1 to 28 s each on one shared H100.", "anneals by molecular dynamics, and relaxations with a learned potential, and not DFT, 5 runs (118 atoms): 42 to 82 s each on one shared H100.", "search for poses with the learned potential PET-MAD-S 1.6.0 and D3 (118 atoms): 1,134 s on 16 vCPUs (Intel Xeon).", "r²SCAN+rVV10 relaxation, with the learned potential PET-MAD choosing the steps, 17 runs (113 to 118 atoms): 37 to 198 s each on 16 vCPUs (AMD EPYC, Intel Xeon).", "r²SCAN+rVV10 single point, with a search for lower electronic states, 20 runs (113 to 118 atoms): 47 to 517 s each on 16 vCPUs (AMD EPYC, Intel Xeon).", "r²SCAN+rVV10 relaxation of a molecule in the DFT code, with the learned potential PET-MAD choosing the steps (5 atoms): 27 s on 8 vCPUs (AMD EPYC).", "r²SCAN+rVV10 single point of a molecule in the DFT code, with a search for lower electronic states (5 atoms): 35 s on 8 vCPUs (AMD EPYC).", "search for the step's paths with the learned potential PET-MAD and D3(BJ), 3 runs (118 atoms): 2,388 to 7,821 s each on 16 vCPUs (AMD EPYC, Intel Xeon).", "first guesses at the step's saddles with the learned potential PET-MAD and D3(BJ), 3 runs (118 atoms): 286 to 565 s each on 16 vCPUs (AMD EPYC, Intel Xeon).", "searches for saddles and their ends with a learned potential, and not DFT, 9 runs (118 atoms): 23 to 183 s each on one shared H100.", "turning groups about their bonds, with no energies, 3 runs: 3 s each on 4 vCPUs (AMD EPYC).", "checks of the proposed structures with the learned potential PET-MAD and D3(BJ), 3 runs (118 atoms): 196 to 393 s each on 8 vCPUs (AMD EPYC).", "r²SCAN+rVV10 search for saddles and their ends in the DFT code, with the learned potential PET-MAD choosing the steps, 4 runs (118 atoms): 917 to 3,471 s each on 32 vCPUs (AMD EPYC, Intel Xeon).", "rev-vdW-DF2 single point of a molecule in the DFT code, with a search for lower electronic states (5 atoms): 14 s on 8 vCPUs (AMD EPYC).", "optB88-vdW single point of a molecule in the DFT code, with a search for lower electronic states (5 atoms): 13 s on 8 vCPUs (AMD EPYC).", "HSE06-D3(BJ) single point of a molecule in the DFT code, with a search for lower electronic states (5 atoms): 16 s on 8 vCPUs (AMD EPYC).", "rev-vdW-DF2 single point, with a search for lower electronic states, 4 runs (113 to 118 atoms): 31 to 213 s each on 16 vCPUs (AMD EPYC, Intel Xeon).", "optB88-vdW single point, with a search for lower electronic states, 4 runs (113 to 118 atoms): 31 to 95 s each on 16 vCPUs (AMD EPYC).", "HSE06-D3(BJ) single point, with a search for lower electronic states, 2 runs (113 to 118 atoms): 14 to 17 s each on one H200.", "rev-vdW-DF2 single points on 3 structures in the DFT code, with a search for lower electronic states, 3 runs (118 atoms): 138 to 195 s each on 16 vCPUs (AMD EPYC, Intel Xeon).", "optB88-vdW single points on 3 structures in the DFT code, with a search for lower electronic states, 3 runs (118 atoms): 144 to 458 s each on 16 vCPUs (AMD EPYC, Intel Xeon).", "HSE06-D3(BJ) single points on 3 structures in the DFT code, with a search for lower electronic states, 3 runs (118 atoms): 1,579 to 2,098 s each on 16 vCPUs (Intel Xeon).", "ωB97M-V single point of a molecule in the DFT code, with a search for lower electronic states (5 atoms): 36 s on 8 vCPUs (AMD EPYC).", "ωB97M-V single point, with a search for lower electronic states, 2 runs (113 to 118 atoms): 27 to 28 s each on one H200.", "ωB97M-V single points on 3 structures in the DFT code, with a search for lower electronic states, 2 runs (118 atoms): 6,442 to 9,336 s each on 16 vCPUs (Intel Xeon).", "HSE06-D3(BJ) single point, with a search for lower electronic states, 2 runs (118 atoms): 348 to 1,108 s each on 16 vCPUs (AMD EPYC, Intel Xeon).", "ωB97M-V single point, with a search for lower electronic states, 2 runs (118 atoms): 2,879 to 3,389 s each on 16 vCPUs (Intel Xeon).", "r²SCAN+rVV10 force constants by finite differences in the DFT code, 4 runs (113 to 118 atoms): 539 to 1,620 s each on 16 vCPUs (AMD EPYC, Intel Xeon).", "r²SCAN+rVV10 force constants by finite differences in the DFT code (5 atoms): 96 s on 8 vCPUs (AMD EPYC)."]}